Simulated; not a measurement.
{"material": "amorphous SiO₂/largely crystalline HfO₂ with an oxide layer of 50% Ga and 50% Ti", "family": "dipole layers between amorphous silica and largely crystalline hafnia", "design": {"dopant": "Ga", "codopant": "Ti", "share": 50}, "added_cations_1e14_per_cm2": {"Ga": 3.63, "Ti": 3.63}, "method": "Learned potentials made this structure. NEP89 quenched the two films, and PET-MAD relaxed them, and then, with every mass set to 25 u, melted the middle of the stack at 5000 K, held it at 3200 K for 4.5 ps, cooled it to 1400 K in 9 ps and then to 100 K, and relaxed it. r²SCAN at 500 eV (PAW, Γ point, dipole correction) then relaxed it for up to 12 steps, towards 0.12 eV/Å. Atoms tagged 0 stayed where the potentials put them, and those tagged 2 moved as one body. The undoped stacks' and crystalline oxides' values were calculated beforehand in the DFT code, with the same PAW files. A threshold shift is the vacuum step of a blank, which is the same stack with a layer of HfO₂, less this stack's.", "check_against_measurements": "This method missed its check: for six elements, differences between mean shifts were 0.32 V off, where 0.25 was allowed and predicting no change gives 0.44. That supports a large change's direction, and not its size. The other quantities are unchecked. No measured shift was compared for Ga. Measured with Ti alone, in other stacks: about +0.25 V for 1 nm of its oxide (Maeng et al., Applied Physics Letters 96, 082905, 2010).", "limits": "There is no silicon channel, gate metal or fixed charge, and the layer was put at the interface by hand. The potentials have no explicit long-range electrostatics. PET-MAD's energies favour large dipoles more than r²SCAN's do, so it probably exaggerates differences between layers. The slab's free faces can set its gap. The melt's height is fixed by an assumed volume for each oxide, which the added thickness mostly repeats.", "note": "This is one small glass. Its step scatters from glass to glass by 0.6 to 1.2 V, depending on the layer, so only the mean of many is a prediction. A state's shares are as the DFT code divides it among the atoms, and another division would give other shares.", "zero_of_the_shifts": "The blank only adds HfO₂ to HfO₂, which should shift nothing, yet its vacuum step lies 0.26 ± 0.05 V from that of the stack with no layer, for an unknown cause. So the zero of these shifts is unsure by about that much, and those from the blank were mostly more negative than the measured ones.", "threshold_shift_of_all_cells_V": {"mean": 0.102, "standard_error": 0.063, "cells": 127, "mean_from_the_stack_with_no_layer": 0.364}, "r2SCAN": {"vacuum_step_hafnia_less_silica_eV": -2.181, "slab_gap_eV": 2.813, "highest_filled_state_shares": {"O": 0.96, "Si": 0.03, "Hf": 0.01, "Ti": 0.0, "Ga": 0.0}, "lowest_empty_state_shares": {"O": 0.2, "Si": 0.0, "Hf": 0.05, "Ti": 0.76, "Ga": 0.0}, "threshold_shift_V": 1.174, "largest_force_left_eV_per_angstrom": 0.091, "dopants": {"Ga": {"effective_coordination_number": 3.9, "oxygen_bond_angstrom": 1.866, "share_of_its_oxygens_on_Si": 0.31, "share_of_its_oxygens_on_Hf": 0.69}, "Ti": {"effective_coordination_number": 4.55, "oxygen_bond_angstrom": 1.882, "share_of_its_oxygens_on_Si": 0.2, "share_of_its_oxygens_on_Hf": 0.85}}, "Si_O_Si_bridges": 41, "oxygens_on_one_Si": 14, "O_O_bonds": 0}, "structure_from_the_learned_potentials": {"cell_angstrom": [10.5, 10.5, 29.0], "elements": "O Si O Si O O O O O O Si O Si O O O O Si O Si O O O Si O O Si O O O O Si Si Si O O Si O Si O O O O O O O Si Si Si O Si O Si Si O Si O O O O Si O Si Si O O O O O O Si O O Hf O O Hf Hf Hf Hf O Hf O O Hf O Hf Hf Hf Hf O Hf O O O Hf O O Hf Hf O O O O O O O O O O O Hf Hf O O O O O Hf O Hf Hf O Hf Hf O O O Hf O O O O O O O Hf O O O O O O O O O O Ti Ga O O O O O Ti O Ga O O Ga Ti O O O Ga Ti", "tags": "0111001110100100101001000110011000001110001100011101000001111011111110112112122221121222211112211221122221221212112122212112111222211211111212111111111111111111111111", "positions_angstrom": [[3.092, 1.121, 7.689], [10.362, 10.036, 10.031], [5.396, 6.149, 9.708], [4.663, 9.829, 11.793], [2.183, 6.984, 5.898], [3.866, 6.94, 7.939], [2.123, 2.11, 9.788], [9.803, 8.587, 9.464], [9.758, 3.415, 13.03], [9.058, 6.115, 8.607], [2.975, 1.865, 11.184], [5.565, 9.463, 7.531], [1.804, 0.98, 8.655], [0.38, 6.427, 10.667], [3.583, 2.873, 5.875], [0.832, 9.074, 6.537], [9.012, 3.391, 10.606], [8.568, 6.41, 7.097], [1.418, 10.137, 9.485], [7.041, 9.083, 8.092], [3.903, 4.361, 8.172], [10.175, 0.532, 18.981], [1.005, 6.893, 8.21], [4.42, 4.039, 6.658], [9.868, 6.897, 6.208], [4.634, 8.505, 10.854], [8.592, 4.068, 12.025], [9.535, 0.22, 5.528], [8.294, 2.97, 8.158], [1.078, 4.434, 14.918], [3.895, 0.51, 11.005], [8.001, 0.454, 6.061], [0.483, 0.132, 6.263], [3.167, 1.306, 6.084], [6.786, 10.088, 5.323], [8.024, 4.979, 6.474], [1.853, 6.354, 11.363], [6.477, 6.961, 11.821], [7.8, 6.95, 12.736], [7.524, 7.674, 7.339], [7.779, 2.079, 5.883], [0.487, 0.898, 7.71], [6.877, 8.548, 9.621], [8.322, 8.502, 12.588], [7.997, 10.326, 7.59], [5.934, 3.531, 6.865], [3.774, 6.914, 6.294], [8.41, 2.216, 9.621], [10.181, 3.625, 14.591], [1.853, 1.737, 12.348], [7.532, 3.424, 6.806], [6.237, 8.518, 16.522], [3.947, 5.738, 9.045], [5.308, 9.598, 5.934], [4.627, 8.132, 5.583], [0.841, 7.464, 6.686], [4.285, 0.281, 5.516], [7.058, 3.658, 12.364], [6.225, 10.235, 12.114], [9.363, 0.862, 9.756], [7.606, 9.949, 12.975], [4.343, 5.45, 5.83], [10.276, 7.011, 9.291], [5.865, 7.533, 10.446], [6.88, 1.881, 10.063], [2.186, 7.779, 12.056], [8.956, 4.342, 15.345], [2.858, 5.811, 10.216], [8.64, 0.676, 12.906], [1.712, 0.873, 5.452], [2.021, 5.563, 14.189], [3.529, 5.606, 14.773], [3.629, 3.004, 21.67], [4.349, 9.412, 16.594], [5.276, 9.06, 19.431], [8.83, 8.25, 23.624], [3.279, 6.624, 19.215], [10.126, 2.999, 23.253], [2.215, 8.252, 22.152], [4.878, 3.0, 23.254], [6.35, 10.0, 21.862], [0.751, 7.986, 16.214], [7.749, 9.552, 18.156], [8.879, 6.499, 21.667], [10.437, 1.327, 16.934], [8.829, 1.252, 23.624], [10.126, 6.499, 23.252], [10.128, 9.999, 23.253], [7.463, 1.25, 22.149], [8.339, 6.11, 16.008], [1.566, 7.704, 18.005], [3.189, 2.832, 19.4], [9.86, 3.109, 17.782], [8.878, 9.998, 21.667], [3.58, 8.252, 23.628], [8.709, 3.069, 19.456], [4.277, 7.51, 17.52], [3.58, 4.756, 23.629], [2.214, 4.753, 22.153], [6.34, 7.73, 18.406], [6.115, 5.545, 16.755], [0.77, 4.75, 23.675], [3.58, 1.253, 23.627], [8.83, 4.751, 23.625], [1.101, 6.502, 21.864], [5.362, 0.649, 16.682], [8.88, 3.0, 21.666], [6.023, 8.249, 23.673], [2.342, 1.003, 20.042], [6.352, 2.999, 21.864], [0.107, 2.091, 15.017], [4.878, 9.999, 23.254], [0.16, 0.847, 13.018], [7.889, 1.233, 20.022], [6.022, 1.249, 23.675], [7.624, 4.734, 19.958], [1.101, 3.0, 21.865], [1.101, 10.002, 21.864], [7.464, 4.75, 22.149], [5.266, 6.104, 19.305], [2.213, 1.251, 22.153], [9.209, 6.693, 19.646], [10.393, 6.083, 16.776], [7.463, 8.25, 22.15], [1.269, 9.581, 18.929], [2.795, 5.44, 17.515], [7.125, 9.816, 14.519], [3.629, 10.001, 21.669], [4.877, 6.499, 23.253], [6.35, 6.499, 21.862], [3.63, 6.503, 21.669], [2.469, 4.747, 19.911], [4.876, 1.373, 19.542], [0.772, 8.25, 23.677], [7.547, 6.642, 14.301], [2.844, 8.714, 15.496], [0.92, 4.613, 17.859], [10.27, 4.971, 19.47], [0.772, 9.95, 16.962], [0.772, 1.249, 23.677], [1.908, 5.282, 12.597], [6.022, 4.749, 23.675], [7.653, 8.091, 20.1], [1.317, 7.034, 14.469], [0.924, 9.835, 14.09], [8.73, 0.659, 16.382], [8.719, 5.698, 12.177], [2.294, 8.739, 13.636], [6.175, 4.65, 18.479], [8.039, 6.562, 18.028], [10.12, 8.503, 19.589], [9.157, 8.196, 15.958], [1.836, 2.754, 17.926], [3.194, 10.064, 18.114], [7.866, 9.57, 16.139], [4.159, 2.984, 11.424], [4.279, 5.882, 16.398], [2.585, 8.401, 20.097], [3.859, 9.593, 13.192], [5.736, 1.875, 17.911], [4.058, 10.262, 19.804], [4.68, 3.478, 18.195], [7.168, 3.021, 18.124], [0.103, 10.017, 11.603], [5.924, 2.748, 11.302], [8.701, 10.014, 19.602]]}, "structure_after_r2SCAN": {"cell_angstrom": [10.5, 10.5, 29.0], "elements": "O Si O Si O O O O O O Si O Si O O O O Si O Si O O O Si O O Si O O O O Si Si Si O O Si O Si O O O O O O O Si Si Si O Si O Si Si O Si O O O O Si O Si Si O O O O O O Si O O Hf O O Hf Hf Hf Hf O Hf O O Hf O Hf Hf Hf Hf O Hf O O O Hf O O Hf Hf O O O O O O O O O O O Hf Hf O O O O O Hf O Hf Hf O Hf Hf O O O Hf O O O O O O O Hf O O O O O O O O O O Ti Ga O O O O O Ti O Ga O O Ga Ti O O O Ga Ti", "tags": "0111001110100100101001000110011000001110001100011101000001111011111110112112122221121222211112211221122221221212112122212112111222211211111212111111111111111111111111", "positions_angstrom": [[3.092, 1.121, 7.689], [10.346, 10.012, 9.992], [5.405, 6.107, 9.681], [4.592, 9.64, 11.94], [2.183, 6.984, 5.898], [3.866, 6.94, 7.939], [2.147, 2.031, 9.851], [9.786, 8.566, 9.434], [9.664, 3.132, 13.051], [9.058, 6.115, 8.607], [2.934, 1.72, 11.272], [5.565, 9.463, 7.531], [1.804, 0.98, 8.655], [0.337, 6.367, 10.648], [3.583, 2.873, 5.875], [0.832, 9.074, 6.537], [8.982, 3.319, 10.613], [8.568, 6.41, 7.097], [1.405, 10.116, 9.465], [7.041, 9.083, 8.092], [3.903, 4.361, 8.172], [9.88, 0.211, 19.062], [1.005, 6.893, 8.21], [4.42, 4.039, 6.658], [9.868, 6.897, 6.208], [4.62, 8.34, 10.97], [8.553, 3.907, 12.058], [9.535, 0.22, 5.528], [8.294, 2.97, 8.158], [0.896, 4.207, 14.865], [3.79, 0.316, 11.179], [8.001, 0.454, 6.061], [0.483, 0.132, 6.263], [3.167, 1.306, 6.084], [6.786, 10.088, 5.323], [8.024, 4.979, 6.474], [1.795, 6.248, 11.357], [6.552, 6.807, 11.762], [7.776, 6.758, 12.796], [7.524, 7.674, 7.339], [7.779, 2.079, 5.883], [0.487, 0.898, 7.71], [6.837, 8.537, 9.624], [8.304, 8.313, 12.734], [7.997, 10.326, 7.59], [5.934, 3.531, 6.865], [3.774, 6.914, 6.294], [8.385, 2.173, 9.595], [10.013, 3.375, 14.626], [1.783, 1.638, 12.408], [7.532, 3.424, 6.806], [5.972, 8.25, 16.573], [3.947, 5.738, 9.045], [5.308, 9.598, 5.934], [4.627, 8.132, 5.583], [0.841, 7.464, 6.686], [4.285, 0.281, 5.516], [7.018, 3.516, 12.384], [6.16, 10.056, 12.218], [9.35, 0.834, 9.728], [7.534, 9.742, 13.078], [4.343, 5.45, 5.83], [10.272, 6.997, 9.279], [5.885, 7.466, 10.45], [6.855, 1.813, 10.028], [2.099, 7.648, 12.115], [8.761, 4.066, 15.355], [2.857, 5.779, 10.228], [8.557, 0.47, 13.043], [1.712, 0.873, 5.452], [1.816, 5.364, 14.163], [3.304, 5.406, 14.797], [3.284, 2.675, 21.741], [4.076, 9.131, 16.666], [4.977, 8.74, 19.454], [8.485, 7.921, 23.696], [2.974, 6.324, 19.252], [9.781, 2.67, 23.324], [1.87, 7.922, 22.223], [4.533, 2.67, 23.325], [6.005, 9.67, 21.933], [0.519, 7.648, 16.288], [7.474, 9.228, 18.226], [8.534, 6.169, 21.738], [10.189, 1.025, 16.984], [8.484, 0.923, 23.695], [9.781, 6.17, 23.323], [9.783, 9.669, 23.324], [7.118, 0.92, 22.22], [8.11, 5.808, 16.05], [1.284, 7.36, 18.105], [2.884, 2.498, 19.48], [9.579, 2.78, 17.883], [8.533, 9.669, 21.738], [3.236, 7.923, 23.699], [8.39, 2.746, 19.518], [3.996, 7.208, 17.567], [3.235, 4.427, 23.7], [1.869, 4.423, 22.224], [6.057, 7.406, 18.436], [5.83, 5.265, 16.839], [0.426, 4.42, 23.746], [3.235, 0.924, 23.698], [8.485, 4.422, 23.696], [0.756, 6.172, 21.935], [5.02, 0.388, 16.75], [8.535, 2.671, 21.737], [5.678, 7.92, 23.744], [2.015, 0.67, 20.116], [6.007, 2.67, 21.935], [-0.077, 1.863, 15.123], [4.533, 9.67, 23.325], [0.076, 0.725, 13.024], [7.569, 0.912, 20.092], [5.677, 0.92, 23.746], [7.286, 4.414, 20.028], [0.756, 2.671, 21.936], [0.756, 9.672, 21.936], [7.12, 4.42, 22.22], [4.953, 5.802, 19.371], [1.868, 0.922, 22.224], [8.894, 6.388, 19.726], [10.149, 5.746, 16.836], [7.118, 7.921, 22.221], [0.96, 9.266, 19.005], [2.512, 5.126, 17.554], [6.977, 9.552, 14.594], [3.284, 9.672, 21.74], [4.532, 6.17, 23.324], [6.005, 6.17, 21.933], [3.285, 6.173, 21.74], [2.12, 4.43, 19.94], [4.549, 1.04, 19.6], [0.427, 7.921, 23.748], [7.392, 6.397, 14.332], [2.563, 8.442, 15.595], [0.642, 4.296, 17.986], [9.929, 4.658, 19.56], [0.48, 9.617, 17.038], [0.427, 0.92, 23.748], [1.791, 5.137, 12.56], [5.677, 4.419, 23.746], [7.33, 7.76, 20.166], [1.076, 6.808, 14.488], [0.85, 9.733, 14.082], [8.484, 0.358, 16.477], [8.75, 5.515, 12.31], [2.168, 8.563, 13.708], [5.874, 4.353, 18.554], [7.777, 6.265, 18.076], [9.819, 8.184, 19.686], [8.936, 7.88, 16.047], [1.555, 2.433, 18.001], [2.892, 9.734, 18.19], [7.641, 9.253, 16.218], [4.146, 2.804, 11.508], [3.995, 5.581, 16.451], [2.28, 8.09, 20.178], [3.812, 9.346, 13.354], [5.425, 1.586, 17.986], [3.748, 9.915, 19.874], [4.379, 3.181, 18.311], [6.869, 2.713, 18.182], [0.034, 9.962, 11.571], [5.899, 2.601, 11.318], [8.403, 9.701, 19.677]]}, "run_times": ["melt and quench of 2 cells with the learned potential PET-MAD, 64 runs (166 atoms): 3,446 to 5,649 s each on 4 vCPUs (AMD EPYC).", "r²SCAN relaxation, 128 runs (166 atoms): 92 to 744 s each on 16 vCPUs (AMD EPYC, Intel Xeon).", "HSE06 single point, 4 runs (166 atoms): 446 to 1,304 s each on 16 vCPUs (AMD EPYC, Intel Xeon)."]}